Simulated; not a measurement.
{"formula": "C18H26", "space_group": "P-1", "property": "orbital make-up of the electronic states", "method": {"name": "r²SCAN+rVV10, with Löwdin's projections of the states", "program": "our DFT code", "known_error": "In our tests on 61 crystals, our DFT code and VASP agreed within 0.05 eV on a centre and 1 point on a share nine times in ten, but another choice of orbitals often changes a share by 10 to 60% of itself, and typically moves a centre by 0.1 eV, or by 0.3 for an early metal's d and 0.7 for a metal's p."}, "notes": ["Our DFT code projects the states on free atoms' orbitals, made orthogonal by Löwdin's method, and our own script averages over energy, so counts and shares are approximate.", "A shell's centre is the mean energy of the middle 80% of its filled states, over all its element's atoms, and its marks are the means around their 10% and 90% points. Its count includes its share of the bonds, so a formally empty shell has one too.", "Energies are from the valence-band top, and states are counted down to −12 eV, or −17 for C 2p. A shell may have gaps between its marks, so its centre is a mean and needn't be a level. Weight in a distant band can pull a mark far out, and the centre too.", "The shares of the highest filled and the lowest empty state are means over any states that are degenerate with them. Those within 0.3 eV can differ, since a flatter band nearby can outweigh that state.", "The rest of the states lies in shells that aren't named, such as most elements' outer s, or in no orbital, as between the atoms.", "The remaining notes are on the crystal's structure and ground state.", "In a crystal of molecules, the gap in r²SCAN+rVV10 was typically 35 to 45% narrower than by G₀W₀ in our tests."], "values": {"filled_shells": {"C 2p": {"electrons_per_atom": 3.2, "centre_eV": -5.51, "lower_mark_eV": -10.8, "upper_mark_eV": -2.1}, "H 1s": {"electrons_per_atom": 0.7, "centre_eV": -5.67, "lower_mark_eV": -9.7, "upper_mark_eV": -3.3}}, "shares_within_0.3_eV_of_the_valence_band_top_percent": {"C 2p": 91, "H 1s": 8, "the rest": 1}, "shares_within_0.3_eV_of_the_conduction_band_bottom_percent": {"C 2p": 83, "H 1s": 8, "the rest": 8}, "shares_of_the_highest_filled_state_percent": {"C 2p": 92, "H 1s": 7, "the rest": 1}, "shares_of_the_lowest_empty_state_percent": {"C 2p": 82, "H 1s": 9, "the rest": 10}}, "structure": {"cell": {"a": 6.779, "b": 7.412, "c": 8.256, "alpha": 64.69, "beta": 68.41, "gamma": 69.19}, "sites": [["C", "2i", -0.0105, 0.2653, 0.0058], ["C", "2i", -0.0009, 0.1107, 0.9234], ["C", "2i", 0.1075, 0.7729, 0.3523], ["C", "2i", 0.1323, 0.1776, 0.6025], ["C", "2i", 0.1891, 0.8075, 0.1681], ["C", "2i", 0.1948, 0.1094, 0.7596], ["C", "2i", 0.229, 0.6892, 0.4971], ["C", "2i", 0.2721, 0.2128, 0.4092], ["C", "2i", 0.4229, 0.7474, 0.0715], ["H", "2i", -0.0053, 0.4156, 0.898], ["H", "2i", 0.1267, 0.216, 0.066], ["H", "2i", 0.1608, 0.7183, 0.8852], ["H", "2i", 0.1684, 0.7866, 0.5826], ["H", "2i", 0.2069, 0.5355, 0.5911], ["H", "2i", 0.2278, 0.374, 0.3229], ["H", "2i", 0.2503, 0.1215, 0.3447], ["H", "2i", 0.3612, 0.0654, 0.7689], ["H", "2i", 0.4035, 0.6795, 0.4375], ["H", "2i", 0.4447, 0.1743, 0.4043], ["H", "2i", 0.4413, 0.6709, 0.9773], ["H", "2i", 0.4994, 0.8769, -0.014], ["H", "2i", 0.5198, 0.6418, 0.1704]], "relaxed_in": "r²SCAN+rVV10", "starting_structure": "a measured one from the Crystallography Open Database"}, "ground_state": {"method": "r²SCAN+rVV10", "program": "our DFT code", "energy_above_hull_meV_per_atom": 113, "magnetic_order": "none"}, "notes_on_the_results": {"notes": ["The remaining notes are on the crystal's structure and ground state.", "Its volume ends 7% smaller than in the measured structure from which it began. The calculation leaves out thermal and zero-point expansion."]}, "run_times": {"this_property": ["Our DFT code, r²SCAN+rVV10 single point with density of states (44 atoms, 4×4×4 k-mesh, 648-point k-mesh for the density of states): 59 s on 16 vCPUs (AMD EPYC)."]}}